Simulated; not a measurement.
{"formula": "BaAl4O7", "space_group": "Pnma", "property": "thermal expansion", "method": {"name": "the quasi-harmonic approximation to first order (Grüneisen's relation), by finite displacements in r²SCAN", "program": "The DFT code for the forces and stresses, with our own scripts for the phonons and their sums", "known_error": "In our test of r²SCAN on 31 insulators without moments, mostly simple and all bonded in three dimensions, which left out unsettled results, the mean coefficient near 300 K was typically 9% from the measured one, and nine in ten were within 20%."}, "notes": ["Wavevectors q are in the reciprocal axes of the conventional cell.", "The remaining notes are on the crystal's structure and ground state.", "The gap in r²SCAN is typically 20 to 30% too narrow, by our tests."], "caution": "The crystal's structure or ground state is in some doubt; see the notes after the results.", "structure": {"cell": {"a": 10.264, "b": 12.891, "c": 4.898}, "sites": [["Ba", "4c", 0.1664, 0.25, 0.2266], ["Al", "8d", 0.0922, 0.6319, 0.2937], ["Al", "8d", 0.1569, 0.0016, 0.7997], ["O", "4c", 0.3384, 0.25, 0.7082], ["O", "8d", 0.0693, 0.1162, 0.8024], ["O", "8d", 0.1097, 0.6134, 0.6454], ["O", "8d", 0.1899, 0.5312, 0.1453]], "relaxed_in": "r²SCAN", "starting_structure": "a calculated one from the Materials Project"}, "values": {"mean_linear_expansion_at_300_K_1e-6_per_K": null}, "ground_state": {"method": "r²SCAN", "program": "dft", "energy_above_hull_meV_per_atom": 40, "magnetic_order": "none"}, "notes_on_the_results": {"notes": ["The expansion isn't settled, since its modes vary so much over the zone that the coarser set's wavevectors don't stand for them, to judge by the learned potentials PET-OMAD and PET-MAD, on structures that the potentials relaxed and DFT didn't. The numbers that follow may be far off, and aren't counted as results. The phonons are frozen waves at 6 special wavevectors, in supercells of up to 192 atoms, with the crystal pulled and pushed by up to 0.8%. As a check, a set that samples the zone more coarsely (2 special wavevectors, in supercells of up to 96 atoms) gives a mean coefficient of 6.0 × 10⁻⁶/K and a mean Grüneisen parameter of 0.31, both at 300 K. Along an axis the two sets' coefficients differ by up to 2.1 × 10⁻⁶/K. Both sets were chosen from the lattice alone, since none of the learned potentials could guide the choice.", "At 300 K the mean linear coefficient is 5.4 × 10⁻⁶/K: 0.4 along a, 2.4 along b and 13.3 along c. The mean coefficient is 4.0 at 200 K, 6.2 at 400 K, 6.7 at 500 K, 7.3 at 700 K and 7.6 at 1000 K, and averages 7.0 from 300 to 1000 K. By 1300 K its length along an axis has changed by over 1.7%, beyond which this first-order theory isn't trusted. At face value, and if the crystal stays solid, it gives 7.7 at 1300 K. The modes and the stiffness are kept as at 0 K, so above 300 K a real crystal's coefficient usually rises further than these do. At 100 K these wavevectors give 2.1, which may be far off, since they stand poorly for the lowest modes.", "At 300 K the coefficient is the mean Grüneisen parameter, 0.28, times the heat capacity, 2.05 J/(K cm³), over three times the bulk modulus, 35.8 GPa by Reuss's bound, all at the volume that zero-point motion gives at 0 K. The first two multiply to the thermal pressure coefficient, by which the pressure rises at fixed volume: 0.58 MPa/K. The full quasi-harmonic approximation, which lets the crystal soften as it swells and here, as a simplification, takes each frequency as a straight line in the strain, gives 5.5 × 10⁻⁶/K, and in insulators tends to overshoot.", "The lowest third of the modes, at 145 cm⁻¹ on average and with 50% of their kinetic energy on O, have a Grüneisen parameter of 0.24, and add 2.2 × 10⁻⁶/K to the mean coefficient. For the middle third (410 cm⁻¹, 61% on O) those are 0.32 and 2.2, and for the highest (796 cm⁻¹, 64% on O) 0.30 and 1.0. In the coarser set of wavevectors the parameters differ from these by up to 0.08, and the frequencies by up to 1%. Modes with a negative Grüneisen parameter cancel 18% of what the rest adds. In the coarser set that share is 19%.", "If the cell were held, the thermal pressure would grow by 0.40 along a, 0.12 along b and 1.21 along c, in MPa/K. The compliances that turn that into strain, at the volume of 0 K, are S₁₁ = 11.2, S₂₂ = 12.6, S₃₃ = 11.9, S₁₂ = −2.06, S₁₃ = −3.16 and S₂₃ = 1.35 per TPa.", "Zero-point motion changes the static crystal's volume by +0.73%, and warming to 300 K by a further +0.27%, which makes 13.64 Å³ per atom. That takes the bulk modulus from the static crystal's 38.7 GPa to 35.0. The heat capacity at 300 K is 16.8 J/(K·mol of atoms) at constant volume, and 16.8 at constant pressure.", "The calculated modes' frequencies follow, in cm⁻¹ at the volume of 0 K, with each one's Grüneisen parameter under an even pressure in brackets. At q = (0, 1/2, 0), which stands for 12.5% of the zone: 2 × 31 (0.43), 2 × 35 (0.98), 2 × 46 (2.41), 2 × 52 (2.07), 2 × 61 (1.91), 2 × 70 (−1.41), 2 × 71 (−0.80), 2 × 78 (1.58), 2 × 88 (2.99), 2 × 113 (−0.60), 2 × 123 (0.34), 2 × 137 (0.01), 2 × 145 (−0.30), 2 × 148 (0.58), 2 × 161 (0.01), 2 × 168 (−0.08), 2 × 187 (0.49), 2 × 200 (0.06), 2 × 208 (−0.04), 2 × 220 (0.13), 2 × 243 (−0.02), 2 × 255 (0.32), 2 × 259 (0.07), 2 × 266 (0.63), 2 × 273 (0.61), 2 × 286 (0.45), 2 × 295 (0.33), 2 × 310 (0.00), 2 × 323 (0.92), 2 × 325 (−0.01), 2 × 335 (0.23), 2 × 344 (0.25), 2 × 356 (0.49), 2 × 358 (0.27), 2 × 370 (0.35), 2 × 387 (0.65), 2 × 391 (0.13), 2 × 419 (0.21), 2 × 428 (0.21), 2 × 441 (0.52), 2 × 452 (0.32), 2 × 458 (0.16), 2 × 496 (0.51), 2 × 533 (−0.03), 2 × 579 (0.43), 2 × 584 (0.51), 2 × 593 (0.41), 2 × 598 (0.75), 2 × 619 (0.70), 2 × 632 (0.69), 2 × 666 (0.51), 2 × 679 (0.54), 2 × 685 (0.42), 2 × 717 (0.44), 2 × 730 (0.27), 2 × 734 (0.21), 2 × 755 (0.26), 2 × 757 (0.14), 2 × 760 (0.23), 2 × 761 (0.21), 2 × 781 (0.24), 2 × 800 (0.28), 2 × 853 (0.07), 2 × 856 (0.10), 2 × 862 (−0.02), 2 × 882 (0.12), 2 × 882 (0.10), 2 × 889 (0.09), 2 × 893 (0.20), 2 × 921 (0.16), 2 × 945 (0.10), 2 × 976 (0.23). At q = (1/2, 1/2, 0), which stands for 12.5% of the zone: 4 × 45 (1.58), 4 × 57 (0.35), 4 × 74 (0.75), 4 × 78 (1.10), 4 × 100 (−0.85), 4 × 129 (0.14), 4 × 135 (0.91), 4 × 169 (−0.12), 4 × 190 (−0.15), 4 × 209 (0.49), 4 × 245 (0.19), 4 × 269 (0.79), 4 × 275 (0.13), 4 × 303 (0.51), 4 × 321 (−0.04), 4 × 340 (0.42), 4 × 358 (0.24), 4 × 392 (0.42), 4 × 408 (0.29), 4 × 430 (0.42), 4 × 455 (0.17), 4 × 514 (0.34), 4 × 574 (0.41), 4 × 603 (0.56), 4 × 615 (0.68), 4 × 673 (0.53), 4 × 707 (0.46), 4 × 730 (0.25), 4 × 757 (0.15), 4 × 767 (0.25), 4 × 790 (0.24), 4 × 852 (0.09), 4 × 874 (0.07), 4 × 884 (0.12), 4 × 910 (0.17), 4 × 953 (0.15). At q = (0, 1/2, 1/4), which stands for 25.0% of the zone: 2 × 43 (−0.40), 2 × 53 (2.02), 2 × 60 (0.50), 2 × 62 (−0.08), 2 × 65 (0.95), 2 × 75 (0.62), 2 × 88 (−0.19), 2 × 97 (0.77), 2 × 102 (0.18), 2 × 109 (−0.82), 2 × 125 (−1.17), 2 × 131 (0.42), 2 × 147 (−0.25), 2 × 149 (0.55), 2 × 173 (0.23), 2 × 177 (0.08), 2 × 186 (−0.06), 2 × 200 (0.41), 2 × 207 (0.14), 2 × 214 (0.39), 2 × 227 (0.03), 2 × 250 (0.07), 2 × 254 (−0.01), 2 × 274 (0.26), 2 × 282 (0.58), 2 × 286 (0.47), 2 × 293 (0.39), 2 × 300 (0.34), 2 × 309 (0.31), 2 × 317 (0.09), 2 × 334 (0.14), 2 × 341 (0.19), 2 × 352 (0.18), 2 × 357 (0.22), 2 × 370 (0.42), 2 × 376 (0.19), 2 × 385 (0.18), 2 × 389 (0.21), 2 × 419 (0.60), 2 × 436 (0.08), 2 × 443 (0.12), 2 × 482 (0.56), 2 × 509 (0.52), 2 × 521 (0.48), 2 × 565 (0.62), 2 × 576 (0.51), 2 × 592 (0.53), 2 × 623 (0.67), 2 × 628 (0.65), 2 × 641 (0.64), 2 × 682 (0.65), 2 × 692 (0.40), 2 × 698 (0.46), 2 × 719 (0.52), 2 × 728 (0.22), 2 × 737 (0.22), 2 × 742 (0.26), 2 × 755 (0.27), 2 × 771 (0.21), 2 × 776 (0.25), 2 × 785 (0.20), 2 × 803 (0.22), 2 × 857 (0.08), 2 × 862 (0.09), 2 × 865 (0.09), 2 × 878 (0.08), 2 × 886 (0.12), 2 × 891 (0.11), 2 × 894 (0.16), 2 × 922 (0.12), 2 × 934 (0.13), 2 × 946 (0.16). At q = (1/2, 1/2, 1/4), which stands for 25.0% of the zone: 4 × 50 (1.31), 4 × 61 (0.07), 4 × 68 (0.33), 4 × 92 (−0.63), 4 × 113 (−0.12), 4 × 132 (−0.42), 4 × 152 (0.20), 4 × 173 (0.33), 4 × 186 (0.24), 4 × 213 (0.09), 4 × 228 (0.46), 4 × 259 (0.19), 4 × 282 (0.43), 4 × 302 (0.11), 4 × 323 (0.11), 4 × 330 (0.37), 4 × 359 (0.10), 4 × 369 (0.40), 4 × 386 (0.32), 4 × 435 (−0.05), 4 × 459 (0.58), 4 × 525 (0.52), 4 × 559 (0.57), 4 × 605 (0.59), 4 × 637 (0.64), 4 × 689 (0.58), 4 × 711 (0.46), 4 × 731 (0.22), 4 × 747 (0.26), 4 × 772 (0.20), 4 × 797 (0.23), 4 × 858 (0.09), 4 × 873 (0.10), 4 × 886 (0.12), 4 × 910 (0.14), 4 × 940 (0.14). At q = (0, 1/2, 1/2), which stands for 12.5% of the zone: 2 × 48 (0.03), 2 × 50 (2.41), 2 × 54 (1.16), 2 × 61 (−0.46), 2 × 63 (−0.65), 2 × 75 (0.01), 2 × 93 (−0.80), 2 × 102 (−0.83), 2 × 112 (0.10), 2 × 122 (−0.68), 2 × 122 (0.11), 2 × 129 (0.86), 2 × 152 (0.31), 2 × 159 (0.01), 2 × 178 (0.32), 2 × 182 (−0.36), 2 × 203 (0.31), 2 × 210 (0.13), 2 × 225 (0.04), 2 × 234 (0.56), 2 × 245 (0.04), 2 × 251 (0.25), 2 × 255 (0.47), 2 × 255 (−0.06), 2 × 279 (0.17), 2 × 284 (0.18), 2 × 291 (0.42), 2 × 291 (−0.02), 2 × 298 (0.08), 2 × 298 (−0.25), 2 × 308 (0.43), 2 × 329 (0.15), 2 × 343 (0.21), 2 × 349 (0.26), 2 × 358 (−0.10), 2 × 364 (0.16), 2 × 378 (0.13), 2 × 396 (0.22), 2 × 410 (−0.02), 2 × 420 (−0.02), 2 × 455 (0.78), 2 × 460 (0.78), 2 × 518 (0.63), 2 × 538 (0.56), 2 × 552 (0.69), 2 × 568 (0.62), 2 × 617 (0.71), 2 × 629 (0.48), 2 × 637 (0.61), 2 × 644 (0.70), 2 × 690 (0.59), 2 × 706 (0.53), 2 × 709 (0.39), 2 × 715 (0.59), 2 × 731 (0.21), 2 × 732 (0.20), 2 × 738 (0.23), 2 × 743 (0.33), 2 × 782 (0.24), 2 × 786 (0.24), 2 × 795 (0.24), 2 × 798 (0.21), 2 × 863 (0.14), 2 × 866 (0.12), 2 × 869 (0.09), 2 × 886 (0.12), 2 × 890 (0.15), 2 × 891 (0.09), 2 × 903 (0.10), 2 × 918 (0.11), 2 × 919 (0.10), 2 × 924 (0.11). At q = (1/2, 1/2, 1/2), which stands for 12.5% of the zone: 4 × 48 (2.02), 4 × 62 (−0.15), 4 × 69 (−0.13), 4 × 102 (−0.53), 4 × 107 (−0.85), 4 × 133 (0.27), 4 × 167 (−0.29), 4 × 178 (0.57), 4 × 201 (0.25), 4 × 214 (0.40), 4 × 247 (0.08), 4 × 264 (0.24), 4 × 267 (0.01), 4 × 285 (0.27), 4 × 311 (0.14), 4 × 337 (0.06), 4 × 341 (0.05), 4 × 359 (0.33), 4 × 380 (0.22), 4 × 411 (−0.14), 4 × 476 (0.89), 4 × 512 (0.48), 4 × 575 (0.67), 4 × 602 (0.59), 4 × 651 (0.66), 4 × 701 (0.62), 4 × 713 (0.41), 4 × 731 (0.22), 4 × 740 (0.29), 4 × 781 (0.24), 4 × 798 (0.21), 4 × 864 (0.14), 4 × 879 (0.09), 4 × 890 (0.12), 4 × 908 (0.13), 4 × 925 (0.10).", "In DFT the crystal has no imaginary mode at the wavevectors that were calculated for these numbers, at the volume that it has at rest. It is stable throughout the zone in the learned potentials PET-OMAD, PET-MAD and PET-OMat, on structures that the potentials relaxed and DFT didn't. Left out are defects, melting and other changes of phase, and any anharmonicity beyond the modes' shift with strain.", "A separate calculation of its harmonic spectrum, by frozen waves, found no imaginary mode at its own wavevectors.", "The remaining notes are on the crystal's structure and ground state.", "The crystal's relaxation began in space group Pmc2_1 with 48 atoms in the primitive cell, and ended within 0.03 Å of the higher symmetry of space group Pnma.", "Another structure of this formula, one built by analogy with a form of SrAl₄O₇, in space group C2/c, lies 24 meV per atom below the crystal."]}, "run_times": {"this_property": ["The learned potential PET-OMAD, relaxation, and quasi-harmonic phonons in supercells (48-atom unit cell): 10 min on 16 vCPUs (AMD EPYC).", "The learned potential PET-MAD, relaxation, and quasi-harmonic phonons in supercells (48-atom unit cell): 8.9 min on 16 vCPUs (AMD EPYC).", "The learned potential PET-OMat, relaxation, and quasi-harmonic phonons in supercells (48-atom unit cell): 10 min on 16 vCPUs (AMD EPYC).", "r²SCAN single point, 702 runs: from 7 s (48 atoms, 40 k-points) to 4.1 min (192 atoms, 8 k-points) on 16 vCPUs, summing to 12 h.", "Together these used 192 vCPU-hours."]}}